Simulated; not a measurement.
{"property": "core-level binding energies and their shifts (XPS)", "molecule": "Mo(NtBu)2(NMe2)2", "molecule_name": "bis(tert-butylimido)bis(dimethylamido)molybdenum", "structure_from": "One conformer of a single free molecule, which r²SCAN+rVV10 in our DFT code relaxed from the learned potential OrbMol's. Some such vapours are largely dimers, and some of these compounds may never have been made.", "series": ["Core levels of compounds of Mo, as free molecules, changing the ligands"], "definition": "A binding energy is the energy that takes one electron out of that atom's core shell, with the other electrons relaxed and the nuclei held, as in the main line of an X-ray photoelectron spectrum (XPS). It counts from the vacuum level. A shift is this line less the other, so that a positive one is a higher binding energy. Its initial-state part is the change in the depth of the shell's Kohn–Sham level without a hole, and its final-state part is the rest, which is negative where the hole is better screened. Satellites, multiplets and vibrations are left out.", "method": "Plane-wave PAW DFT in VASP 6.6.1, in r²SCAN, HSE06, RPBE and PBEsol, all on that one structure, with a cutoff of 450 eV, real-space projectors, Gaussian smearing of 0.05 eV and a cube 20 Å wide, with the Coulomb kernel cut off. The PAW files are Mo_sv, C, N_GW and H. Each energy is the difference of two self-consistent total energies, with and without the hole (ΔSCF). The hole is spherical and has no spin, and the rest of the core is frozen. The runs have no spin. The electron leaves the molecule. With a hole the bands' fillings are held, with few or no empty bands, so VASP's warnings of too few bands and of their order are expected. The energy is minimised until a step gains under 3 meV, or for at most 40 steps (twice, if those still gain over 30), in PBEsol from the ground state's orbitals, and then in each other functional from the last one's. That aims at the state which grows out of the ground state, though where the hole pulls an empty level down, electrons can drift into it. Charges are Bader's, from critic2, and count the hole's own. They're only a rough guide to a shift, since a hole makes its atom's basin swell, and the border between two atoms of one element moves easily.", "scale": "", "known_errors": "Our lab check was on free molecules. r²SCAN missed 90 measured shifts between two gases or two atoms of one by 0.14 eV on average, or 7% of their mean size (HSE06 by 0.16 eV, RPBE by 0.21 eV and PBEsol by 0.17 eV), and by 0.8 at most, and had the right sign in 86 of the 86 of 0.2 eV or more. That met our own marks. It didn't cover all of this molecule's elements. A transition metal's own line in a compound is less sure: r²SCAN missed 6 measured shifts of Ti, Cr, Fe and Co between gases by 0.45 eV on average, or 18% (HSE06 by 0.30 eV). The scale of Mo is set in a metallic crystal, and carries over to other materials less well. On such scales r²SCAN's binding energies of gases were off from measurements by -0.1 to +0.1 eV for Sn, -1.2 to -0.3 eV for Ti, -1.1 to -0.3 eV for Cr, +0.3 to +0.4 eV for Fe and +0.2 to +0.9 eV for Co (at most 0.3%), and no other element was tested. A distance between such a line and another element's has that error too, and shifts between like compounds should be surer. On the molecules by which we chose the PAW files, r²SCAN's shifts differed on average from those of all-electron PySCF, whose whole core relaxes, by 0.17 eV for Mo (3%; 4 molecules; 0.04 eV in the final-state part alone), 0.05 eV for C (1%; 10 molecules; 0.03 eV in the final-state part alone) and 0.04 eV for N (1%; 8 molecules; 0.02 eV in the final-state part alone). A line also depends on its structure: bonds 0.02 Å shorter moved one molecule's Hf 4f by 0.22 eV.", "lines": [{"line": "Mo 3d5/2", "atom": "Mo1", "which_is": "Mo bonded to 4 N", "atoms_like_it_with_itself": 1, "bond_lengths_ang": {"N": [1.76, 1.76, 1.97, 1.97]}, "binding_energy_eV": {"r²SCAN": 235.18, "HSE06": 235.75, "RPBE": 234.87, "PBEsol": 234.84}, "shifts": [{"from": "free Mo(CO)6's Mo bonded to 6 C", "eV": {"r²SCAN": 0.33, "HSE06": 0.91, "RPBE": 0.16, "PBEsol": 0.04}, "initial-state_part_in_r²SCAN_eV": 0.46, "final-state_part_in_r²SCAN_eV": -0.13}], "in_r²SCAN": {"bader_charge_without_and_with_the_hole_e": [2.22, 1.87]}}, {"line": "C 1s", "atom": "C2", "which_is": "C bonded to 3 H and C", "atoms_like_it_with_itself": 6, "bond_lengths_ang": {"H": [1.09, 1.09, 1.09], "C": [1.53]}, "binding_energy_eV": {"r²SCAN": 289.88, "HSE06": 289.92, "RPBE": 289.84, "PBEsol": 289.91}, "shifts": [{"from": "free CH4's C bonded to 4 H", "eV": {"r²SCAN": -0.96, "HSE06": -0.92, "RPBE": -1.0, "PBEsol": -0.93}, "initial-state_part_in_r²SCAN_eV": 0.16, "final-state_part_in_r²SCAN_eV": -1.12}], "in_r²SCAN": {"bader_charge_without_and_with_the_hole_e": [0.02, -1.09]}}, {"line": "C 1s", "atom": "C3", "which_is": "C bonded to N and 3 C", "atoms_like_it_with_itself": 2, "bond_lengths_ang": {"N": [1.44], "C": [1.53, 1.53, 1.53]}, "binding_energy_eV": {"r²SCAN": 290.99, "HSE06": 291.1, "RPBE": 290.92, "PBEsol": 291.11}, "shifts": [{"from": "free CH4's C bonded to 4 H", "eV": {"r²SCAN": 0.15, "HSE06": 0.26, "RPBE": 0.08, "PBEsol": 0.27}, "initial-state_part_in_r²SCAN_eV": 1.74, "final-state_part_in_r²SCAN_eV": -1.59}], "in_r²SCAN": {"bader_charge_without_and_with_the_hole_e": [0.46, -0.65]}}, {"line": "N 1s", "atom": "N4", "which_is": "N bonded to C and Mo", "atoms_like_it_with_itself": 2, "bond_lengths_ang": {"C": [1.44], "Mo": [1.76]}, "binding_energy_eV": {"r²SCAN": 402.07, "HSE06": 402.2, "RPBE": 401.99, "PBEsol": 402.28}, "shifts": [{"from": "free NH3's N bonded to 3 H", "eV": {"r²SCAN": -3.45, "HSE06": -3.32, "RPBE": -3.53, "PBEsol": -3.24}, "initial-state_part_in_r²SCAN_eV": -0.23, "final-state_part_in_r²SCAN_eV": -3.22}], "in_r²SCAN": {"bader_charge_without_and_with_the_hole_e": [-1.17, -1.09]}}, {"line": "C 1s", "atom": "C5", "which_is": "C bonded to 3 H and N", "atoms_like_it_with_itself": 4, "bond_lengths_ang": {"H": [1.09, 1.1, 1.1], "N": [1.45]}, "binding_energy_eV": {"r²SCAN": 290.76, "HSE06": 290.78, "RPBE": 290.67, "PBEsol": 290.74}, "shifts": [{"from": "free CH4's C bonded to 4 H", "eV": {"r²SCAN": -0.08, "HSE06": -0.06, "RPBE": -0.17, "PBEsol": -0.1}, "initial-state_part_in_r²SCAN_eV": 0.95, "final-state_part_in_r²SCAN_eV": -1.03}], "in_r²SCAN": {"bader_charge_without_and_with_the_hole_e": [0.39, -0.74]}}, {"line": "N 1s", "atom": "N6", "which_is": "N bonded to 2 C and Mo", "atoms_like_it_with_itself": 2, "bond_lengths_ang": {"C": [1.45, 1.45], "Mo": [1.97]}, "binding_energy_eV": {"r²SCAN": 403.06, "HSE06": 403.12, "RPBE": 403.0, "PBEsol": 403.24}, "shifts": [{"from": "free NH3's N bonded to 3 H", "eV": {"r²SCAN": -2.46, "HSE06": -2.4, "RPBE": -2.52, "PBEsol": -2.28}, "initial-state_part_in_r²SCAN_eV": 0.16, "final-state_part_in_r²SCAN_eV": -2.62}], "in_r²SCAN": {"bader_charge_without_and_with_the_hole_e": [-1.23, -1.17]}}], "agreement_of_the_functionals": {"shifts_whose_sign_they_agree_on": 3, "shifts_whose_sign_they_disagree_on": 0, "other_shifts_within_0.1_eV_of_zero_in_one_or_more": 3, "their_mean_span": "0.30 eV, or 24% of the shifts' mean size"}, "structure": {"about": "In Å. The atoms with lines are numbered.", "atoms": ["Mo1 0.00 0.00 0.00", "C2 2.10 2.90 1.21", "C3 -1.47 2.32 -1.54", "N4 -0.93 1.10 -0.99", "C5 -1.02 -1.84 2.18", "N6 -1.28 -1.19 0.91", "C 0.55 2.25 3.09", "C 1.60 1.74 2.08", "C 2.77 1.10 2.82", "N 0.99 0.74 1.25", "H 0.18 1.42 3.69", "H -0.29 2.69 2.56", "H 0.99 3.00 3.75", "H 3.51 0.74 2.11", "H 3.26 1.83 3.48", "H 2.43 0.26 3.43", "H 1.26 3.36 0.68", "H 2.81 2.54 0.48", "H 2.58 3.67 1.83", "C -0.40 3.00 -2.39", "C -1.90 3.25 -0.39", "C -2.69 1.97 -2.40", "H 0.47 3.24 -1.79", "H -0.08 2.33 -3.20", "H -0.79 3.92 -2.84", "H -2.64 2.76 0.24", "H -1.03 3.51 0.22", "H -2.33 4.17 -0.79", "H -2.40 1.29 -3.20", "H -3.12 2.87 -2.84", "H -3.46 1.48 -1.79", "C 0.94 -1.24 -2.60", "N 1.22 -0.97 -1.20", "C 2.49 -1.52 -0.79", "H 0.88 -2.32 -2.80", "H -0.01 -0.78 -2.89", "H 1.73 -0.83 -3.24", "H 2.51 -2.61 -0.91", "H 2.70 -1.28 0.25", "H 3.31 -1.11 -1.41", "C -2.58 -1.54 0.37", "H -0.06 -1.53 2.57", "H -1.03 -2.93 2.08", "H -1.80 -1.57 2.91", "H -2.76 -1.02 -0.56", "H -3.38 -1.26 1.08", "H -2.66 -2.62 0.19"]}, "run_times": ["the ground state of a molecule in VASP, in PBEsol and then RPBE and then r²SCAN and then HSE06 (47 atoms): 881 s on 16 vCPUs (AMD EPYC).", "a core hole of a molecule in VASP, in PBEsol and then RPBE and then r²SCAN and then HSE06, 6 runs (47 atoms): 485 to 718 s each on 16 vCPUs (AMD EPYC, Intel Xeon)."]}